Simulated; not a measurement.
{"formula": "CaAl2As2", "space_group": "R-3m", "property": "effective masses", "method": {"name": "r²SCAN without spin–orbit coupling or phonons, as the bare bands' conductivity masses, averaged over each edge's carriers at 300 K", "program": "The DFT code and BoltzTraP2 26.3.1", "known_error": "In our tests against HSE06 with spin–orbit coupling, r²SCAN's mean masses were 8% off for the electrons of 12 semiconductors and 13% off for the holes of nine, which were mostly too light."}, "notes": ["A carrier's mass is the harmonic mean over directions.", "The distance to the next band is the least at one k-point, among the states within 0.1 eV of the edge.", "Coordinates of k are in the reciprocal axes of the conventional cell."], "caution": "The crystal's structure or ground state is in some doubt; see the notes after the results.", "structure": {"cell": {"a": 3.976, "c": 25.49}, "sites": [["Ca", "3a", 0, 0, 0], ["Al", "6c", 0, 0, 0.4497], ["As", "6c", 0, 0, 0.2577]], "relaxed_in": "r²SCAN", "starting_structure": "a calculated one, made by putting other elements into a structure from the Materials Project or the Crystallography Open Database and relaxing it with the learned potential PET-OMat"}, "values": {"electron_mass_mₑ": 0.35, "electron_masses_by_direction_mₑ": {"in the ab plane": 0.25, "along c": 1.5}, "electron_density_of_states_mass_mₑ": 1.4, "effective_density_of_conduction_states_at_300_K_per_cm3": 4.3e+19, "conduction_bottom_at": "zone-boundary point k = (0, 0.5, 1)", "distance_to_the_next_conduction_band_eV": 0.25, "hole_mass_mₑ": 0.22, "hole_masses_by_direction_mₑ": {"in the ab plane": 0.54, "along c": 0.1}, "hole_density_of_states_mass_mₑ": 0.29, "effective_density_of_valence_states_at_300_K_per_cm3": 4e+18, "valence_top_at": "zone-boundary point k = (0, 0, 1.5)", "distance_to_the_next_valence_band_eV": 1.41}, "ground_state": {"method": "r²SCAN", "program": "dft", "energy_above_hull_meV_per_atom": 34, "magnetic_order": "none"}, "notes_on_the_results": {"notes": ["The remaining notes are on the crystal's structure and ground state.", "In r²SCAN, a gap as narrow as this crystal's is often half the real one, or less."]}, "run_times": {"this_property": ["r²SCAN single point with band energies, 6 runs (5 atoms, 242 k-points): from 9 s to 19 s (both of those: bands at 320 k-points) on 4 vCPUs (AMD EPYC), summing to 83 s.", "BoltzTraP2, band interpolation and Boltzmann transport (5 atoms, 3 bands, 721 irreducible k-points): 32 s on 4 vCPUs (AMD EPYC).", "Together these used 7.7 vCPU-minutes."]}}